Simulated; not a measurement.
{"formula": "NiTe", "space_group": "R-3m", "property": "plasma frequency and Fermi velocity", "method": {"name": "r²SCAN+rVV10", "program": "The DFT code and BoltzTraP2 26.3.1", "known_error": "In our tests on 28 metals, its plasma frequencies missed the measured ones by 13% in the median and were mostly too high, most of all in the magnets Fe and FeSn, at 1.7 and 2.6 times the measured."}, "notes": ["BoltzTraP2 interpolated the bands from 290 irreducible k-points. The sums over the Fermi surface are at 300 K, without spin–orbit coupling. The plasma frequency is Drude's, unscreened. All electrons are taken to have one mean free path λ, which isn't calculated. Correlations that make electrons heavier are left out.", "The remaining notes are on the crystal's structure and ground state.", "A real form can lie above another if it is made at high pressure or temperature. DFT can also misrank two forms, as r²SCAN puts rutile above anatase, and hcp Co above bcc."], "caution": "The crystal's structure or ground state is in some doubt; see the notes after the results.", "values": {"plasma_frequency_eV": 4.89, "rms_fermi_velocity_1e5_m_per_s": 5.29, "resistivity_times_mean_free_path_1e-16_ohm_m2": 11.2, "lowest_plasma_frequency_eV": 3.96, "highest_plasma_frequency_eV": 5.29, "resistivity_times_mean_free_path_along_best_axis_1e-16_ohm_m2": 9.98, "resistivity_times_mean_free_path_along_worst_axis_1e-16_ohm_m2": 15.0}, "structure": {"cell": {"a": 3.821, "c": 19.919}, "sites": [["Ni", "6c", 0, 0, 0.1316], ["Te", "6c", 0, 0, 0.2577]], "relaxed_in": "r²SCAN+rVV10", "starting_structure": "a calculated one from the Materials Project"}, "ground_state": {"method": "r²SCAN+rVV10", "program": "dft", "energy_above_hull_meV_per_atom": 26, "magnetic_order": "none"}, "notes_on_the_results": {"notes": ["The plasma frequency is 5.29 eV in the ab plane and 3.96 along c, with a root mean square of 4.89.", "The resistivity times λ is 9.98 × 10⁻¹⁶ Ω m² in the ab plane and 15.0 along c, with a harmonic mean of 11.2.", "The remaining notes are on the crystal's structure and ground state.", "The crystal lies 26 meV per atom above another structure of this formula, one built by analogy with a form of NiSe, in space group R3m."]}, "run_times": {"this_property": ["r²SCAN+rVV10 single point with band energies, 3 runs (4 atoms, 500 k-points): from 8 s (bands at 98 k-points) to 11 s (bands at 320 k-points) on 4 vCPUs (Intel Xeon), summing to 29 s.", "BoltzTraP2, band interpolation and Boltzmann transport, 2 runs (4 atoms, 5 bands): 6 s (98 irreducible k-points) and 7 s (290 irreducible k-points) on 4 vCPUs (AMD EPYC).", "Together these used 2.8 vCPU-minutes."]}}